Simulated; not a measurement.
{"formula": "C16H8F2N2O2", "space_group": "P2_1/c", "property": "spin–orbit splittings at the band edges", "method": {"name": "r²SCAN with spin–orbit coupling", "program": "dft", "known_error": "In our tests on 11 semiconductors with no atom heavier than tellurium, r²SCAN's split-off energies were typically 5% under the measured ones (in Carrier and Wei, arXiv:cond-mat/0403409), while its gaps are usually too narrow, and its spin splittings have had only one test against measurement (Sakano et al., arXiv:1205.3005)."}, "notes": ["The bands, and so the gap, were made self-consistent with spin–orbit coupling, with no atom moved.", "The crystal has an inversion, which with time reversal keeps every level twofold, so no band's spins are split.", "Coordinates of k are in the reciprocal axes of the conventional cell."], "caution": "The crystal's structure or ground state is in some doubt; see the notes after the results.", "structure": {"cell": {"a": 7.912, "b": 6.022, "c": 12.109, "beta": 94.18}, "sites": [["C", "4e", 0.0493, 0.0927, 0.0076], ["C", "4e", 0.0996, 0.1975, 0.1158], ["C", "4e", 0.1979, 0.1089, 0.5883], ["C", "4e", 0.2026, 0.1051, 0.4723], ["C", "4e", 0.2767, 0.5561, 0.1542], ["C", "4e", 0.2851, 0.5633, 0.9191], ["C", "4e", 0.3581, 0.7204, 0.0995], ["C", "4e", 0.3638, 0.7275, 0.9848], ["H", "4e", 0.0817, 0.2037, 0.8433], ["H", "4e", 0.2733, 0.5562, 0.2434], ["H", "4e", 0.2883, 0.5654, 0.8299], ["H", "4e", 0.4306, 0.6383, 0.4474], ["O", "4e", 0.0616, 0.1278, 0.2067], ["N", "4e", 0.117, 0.2133, 0.9259], ["F", "4e", 0.4384, 0.6156, 0.66]], "relaxed_in": "r²SCAN+rVV10", "starting_structure": "a measured one from the Crystallography Open Database"}, "values": {"r²SCAN_gap_without_the_coupling_eV": 0.93, "r²SCAN_gap_with_the_coupling_eV": 0.93, "valence_top_at": "zone-boundary point k = (0.5, 0, 0)", "conduction_bottom_at": "zone-boundary point k = (0, 0.5, 0.5)", "valence_spin_splitting_meV": 0, "valence_spin_splitting_coefficient_α_eV_Å": 0, "conduction_spin_splitting_meV": 0, "conduction_spin_splitting_coefficient_α_eV_Å": 0}, "measured": ["Measured on C16H8F2N2O2 (P21/c): optical gap 1.66 eV (film, 20 nm, UV-vis absorption)."], "ground_state": {"method": "r²SCAN+rVV10", "program": "dft", "energy_above_hull_meV_per_atom": 291, "magnetic_order": "none"}, "notes_on_the_results": {"notes": ["Without the coupling, neither edge is a threefold level that lies clear of the other bands, so no split-off energy is given.", "The remaining notes are on the crystal's structure and ground state.", "Its volume ends 6% smaller than in the measured structure from which it began. The calculation leaves out thermal and zero-point expansion.", "In our tests on crystals of molecules, so narrow a gap in r²SCAN+rVV10 was typically 25 to 40% narrower than HSE06's, which may itself be too narrow."]}, "run_times": {"this_property": ["r²SCAN single point, 2 runs (60 atoms): 11 s (72 k-points) and 15 s (18 k-points) on 16 vCPUs.", "r²SCAN single point with band energies, 2 runs (60 atoms, 48 k-points): 10 s (bands at 31 k-points) and 45 s (bands at 103 k-points) on 16 vCPUs.", "r²SCAN+SOC single point with band energies (60 atoms, 32 k-points, with a search for the band edges over many further k-points): 20 s on 16 vCPUs (AMD EPYC).", "Together these used 27 vCPU-minutes."]}}